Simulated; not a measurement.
{"formula": "Li5CrF8", "space_group": "Cmmm", "property": "band gap", "method": {"name": "HSE06, without phonons or spin–orbit coupling", "program": "dft", "known_error": "In our tests on 44 magnetic insulators of 3d metals, HSE06 missed the measured gap, mostly an edge of absorption, by 0.7 eV on average, and was usually too wide."}, "notes": ["The least direct gap is taken within one spin.", "Excitations within a partly filled d shell can absorb light far below this gap.", "Coordinates of k are in the reciprocal axes of the conventional cell.", "The remaining notes are on the crystal's structure and ground state.", "r²SCAN+U can choose the wrong magnetic order, or give one to a crystal that really has none."], "caution": "The crystal's structure or ground state is in some doubt; see the notes after the results.", "values": {"band_gap_eV": 6.06, "gap_type": "indirect", "valence_top_at": "zone-boundary point k = (0.5, 0.5, 0.5)", "conduction_bottom_at": "zone-boundary point k = (0, 1, 0)", "least_direct_gap_eV": 6.09, "least_direct_gap_at": "zone-boundary point k = (0.5, 0.5, 0.5)", "sizes_of_the_largest_moments_within_atomic_spheres_μB": {"Cr": 2.41}}, "structure": {"cell": {"a": 5.707, "b": 8.192, "c": 5.849}, "sites": [["Li", "2a", 0, 0, 0], ["Li", "8m", 0.25, 0.25, 0.2253], ["Cr", "2d", 0, 0, 0.5], ["F", "4i", 0, 0.2342, 0], ["F", "4j", 0, 0.2329, 0.5], ["F", "8o", 0.2258, 0, 0.2608]], "relaxed_in": "r²SCAN+U (U = 1 eV on Cr)", "starting_structure": "a calculated one from the Open Quantum Materials Database"}, "ground_state": {"method": "r²SCAN+U", "program": "dft", "energy_above_hull_meV_per_atom": 41, "band_gap_eV": 4.27, "magnetic_order": "ferromagnetic", "kind_of_order_is_decided_in_this_method": false}, "notes_on_the_results": {"notes": ["Both edges belong to the majority spin.", "The remaining notes are on the crystal's structure and ground state.", "The magnetic order is undecided, since the lowest states are too close to rank with confidence.", "The gap depends on the order: in r²SCAN+U and on the same k-points, another state, with opposed spins and no net moment, has a gap that is 0.07 eV wider."]}, "run_times": {"this_property": ["HSE06 single point with band energies (14 atoms, 48 k-points, bands at 4 k-points, spin-polarised): 21 s on 16 vCPUs (Intel Xeon)."]}}